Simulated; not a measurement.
{"formula": "YCuOSe", "space_group": "P4/nmm", "property": "point defect", "of": {"defect": "F on O's site"}, "method": {"name": "r²SCAN supercell at one k-point, searched from several starting structures in PBEsol, corrected for its size, and set against HSE06's band edges", "program": "VASP 6.6.1, with our DFT code for the band edges and the permittivity, and pydefect 0.10.1 for the correction"}, "notes": ["Charges from +1 to −1 were calculated, in a supercell of 64 atoms whose images lie 11.0 Å apart. There, at one mean-value k-point, away from Γ, VASP relaxed seven defect structures with PBEsol, and then, with r²SCAN, the best at each charge that the defect held. A relaxation stops, often at its first step in the second functional, once it is predicted to gain under 4 meV more in the first or 8 meV in the second, and that gain is counted. One that runs out of steps may have up to 50 meV left. The size correction (after Kumagai and Oba) uses a static permittivity of 14 to 21 by axis.", "Only the nearest neighbours are listed, so longer bonds may be left out.", "The remaining notes are on the crystal's structure and ground state.", "r²SCAN puts Cu's and Ag's filled d levels too high, so such a compound's gap is typically 0.6 to 1.1 eV too narrow, and can close."], "caution": "Some of these results are doubtful; see the notes after them.", "structure": {"origin_choice": 2, "cell": {"a": 3.872, "c": 8.737}, "sites": [["Y", "2c", 0.25, 0.25, 0.3723], ["Cu", "2a", 0.75, 0.25, 0], ["O", "2b", 0.75, 0.25, 0.5], ["Se", "2c", 0.25, 0.25, 0.8185]], "relaxed_in": "r²SCAN", "starting_structure": "a calculated one from the Materials Cloud three-dimensional crystals database, as copied in the data set Massive Atomic Diversity"}, "values": {"stable_charges": null, "transition_levels": null, "formation_energy_with_fermi_level_at_valence_band_top_eV": null, "formation_energy_with_fermi_level_in_mid_gap_eV": null}, "ground_state": {"method": "r²SCAN", "program": "our DFT code", "energy_above_hull_meV_per_atom": 13, "magnetic_order": "none"}, "notes_on_the_results": {"notes": ["The band edges are HSE06's, by our DFT code, 2.4 eV apart. Aligned by the mean electrostatic potential, HSE06's valence-band top lies 0.61 eV below r²SCAN's, and its conduction-band bottom 0.06 eV above r²SCAN's, whose gap is 1.77 eV with the supercell's settings. Unless it is said below, a deep level stays put while those edges move, so its depth changes by that edge's shift.", "The defect's levels aren't settled, since at a charge of −1 the whole cell rearranged. Started from the same rearrangement, the perfect supercell gains nothing that matters in PBEsol, so the rearrangement is the defect's own, and reaches too far for this cell.", "The study goes on without counting those runs of the defect, so none of the numbers below is settled. That leaves no calculated state at a charge of −1, though one there may be stable. It may lie far lower, so any formation energy below may be far too high, and any charge beyond those that were calculated is a guess. As the Fermi level rises through the gap, the defect's charge goes from +1 to 0. (+1/0) is shallow: no deeper state of its electron was found, and a hydrogen-like model with a calculated band mass of 0.29 free-electron masses binds it by roughly 0.011 eV.", "At a charge of +1, it has 4 Y at 2.37 Å and 4 O at 2.68 Å, where O had 4 Y at 2.23 Å and 4 O at 2.74 Å.", "Formation energy, not settled: 0.58 eV with the Fermi level in mid-gap (−0.64 eV at the valence-band top and 1.78 eV at the conduction-band bottom), under the conditions of growth that favour the defect most, with chemical potentials, counted from the elements at 0 K, of −4.40 eV for F and −3.53 eV for O, in equilibrium with elemental Cu, solid Cu₃Se₂ from the Materials Project, solid Y₂O₂Se from the Materials Project, solid Y₂Se₃ from the Materials Project and solid Y₂OSeF₂ (structure by analogy). Where the energy is below zero, the defect would form until it had moved the Fermi level. These energies put the crystal 13 meV per atom above its competing phases of other formulas, which is within the functional's error, so it is taken as level with them, which narrows the chemical potentials' range or fixes them.", "At a charge of −1 at least one starting structure didn't settle, or rearranged the whole cell, and is left out. At a charge of −1 the extra electrons spread widely from each of the search's usual starting structures that settled in PBEsol, whose conduction band lies too low. So two distorted starting structures were relaxed again at a k-point where that band lies 0.33 eV higher. The lowest structure that kept those electrons localised is the best at that charge back at the usual k-point, but its distortion reaches too far for this cell. A DX centre isn't ruled out.", "These further numbers aren't settled. A state at a charge of −1 isn't counted, since the whole cell rearranged. If it is counted, then by r²SCAN's own states, at +1 and −1, (+1/−1) lies 0.11 eV below the conduction-band bottom."], "on_the_method": {"known_error": "Twenty donors' levels were 0.15 eV from measured ones on average, but the seven deeper than 0.1 eV were 0.4 off and the worst 1.4; formation energies were 0.5 eV off for Schottky and Frenkel pairs, nearly all in halides, and a like calculation of neutral oxygen vacancies was 0.8 eV off."}}, "run_times": {"this_property": ["Our DFT code, r²SCAN single point (8 atoms, 72 k-points): 7 s on 4 vCPUs (AMD EPYC).", "Our DFT code, HSE06 single point with band energies (8 atoms, 72 k-points, bands at 1 k-point): 24 s on 16 vCPUs (AMD EPYC).", "Our DFT code, r²SCAN single point with band energies (8 atoms, 128 k-points, bands at 4 k-points): 8 s on 4 vCPUs (AMD EPYC).", "Our DFT code, r²SCAN DFPT Γ-point phonons, permittivity and Born charges with their ground state (8 atoms, 100 k-points, further k-points of its own for the field's response): 24 s on 16 vCPUs (AMD EPYC).", "pydefect, finite-size charge corrections, 8 runs: 2 to 3 s each on 4 vCPUs, summing to 17 s.", "Its runs, timed or not, include those on the perfect crystal, and any on an element, but not those behind its hull of competing phases."]}}